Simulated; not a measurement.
{"formula": "HfZr2Ni2Pd2As4", "space_group": "Pm", "property": "plasma frequency and Fermi velocity", "method": {"name": "r²SCAN", "program": "The DFT code and BoltzTraP2 26.3.1", "known_error": "In our tests on 28 metals, its plasma frequencies missed the measured ones by 13% in the median and were mostly too high, most of all in the magnets Fe and FeSn, at 1.7 and 2.6 times the measured."}, "notes": ["BoltzTraP2 interpolated the bands from 774 irreducible k-points. The sums over the Fermi surface are at 300 K, without spin–orbit coupling. The plasma frequency is Drude's, unscreened. All electrons are taken to have one mean free path λ, which isn't calculated. Correlations that make electrons heavier are left out."], "caution": "Some of these results are doubtful; see the notes after them.", "structure": {"cell": {"a": 6.49, "b": 3.852, "c": 7.509, "beta": 91.28}, "sites": [["Hf", "1a", 0, 0, 0], ["Zr", "1a", 0.4988, 0, 0.1372], ["Zr", "1b", 0.9397, 0.5, 0.6321], ["Ni", "1a", 0.6121, 0, 0.7651], ["Ni", "1b", 0.3223, 0.5, 0.8746], ["Pd", "1a", 0.1011, 0, 0.3844], ["Pd", "1b", 0.8194, 0.5, 0.2559], ["As", "1a", 0.2414, 0, 0.7038], ["As", "1a", 0.6831, 0, 0.4593], ["As", "1b", 0.2217, 0.5, 0.1853], ["As", "1b", 0.6995, 0.5, 0.9287]], "relaxed_in": "r²SCAN", "starting_structure": "a calculated one from the Open Quantum Materials Database"}, "values": {"plasma_frequency_eV": 1.06, "rms_fermi_velocity_1e5_m_per_s": 2.55, "resistivity_times_mean_free_path_1e-16_ohm_m2": 119, "lowest_plasma_frequency_eV": 0.86, "highest_plasma_frequency_eV": 1.15, "resistivity_times_mean_free_path_along_best_axis_1e-16_ohm_m2": 95.8, "resistivity_times_mean_free_path_along_worst_axis_1e-16_ohm_m2": 188}, "ground_state": {"method": "r²SCAN", "program": "dft", "energy_above_hull_meV_per_atom": 28, "magnetic_order": "none"}, "notes_on_the_results": {"notes": ["The plasma frequency is 1.15 eV at 5° from [101], 1.14 along b and 0.86 at 13° from [10−1], with a root mean square of 1.06. On their own k-mesh, these sums have 0.11 states per eV and atom at the Fermi level.", "The resistivity times λ is 95.8 × 10⁻¹⁶ Ω m² along b, 107 at 4° from [101] and 188 at 12° from [10−1], with a harmonic mean of 119.", "In this method it has few carriers, whose number rests on a slight overlap of the bands, so these figures are only rough."]}, "run_times": {"this_property": ["r²SCAN single point with band energies, 5 runs (11 atoms, 240 k-points): from 23 s (bands at 299 k-points) to 75 s (bands at 320 k-points) on 16 vCPUs, summing to 3.9 min.", "BoltzTraP2, band interpolation and Boltzmann transport, 3 runs (11 atoms, 4 bands): from 5 s (110 irreducible k-points) to 7 s (774 irreducible k-points) on 4 vCPUs (AMD EPYC), summing to 17 s.", "Together these used 64 vCPU-minutes."]}}